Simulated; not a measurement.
{"formula": "YCoPdSi2", "space_group": "I-4m2", "property": "magnetic moments under pressure", "method": {"name": "r²SCAN, from cells of slightly less and more volume with the shape and atoms relaxed, at 0 K", "program": "dft", "known_error": "In our tests of r²SCAN on three strongly magnetic metals, the net moment's fall with pressure was within 12% of the measured one in two of them, but three times too small in YFe₂, and in 29 crystals whose d ln m/d ln V was 1 or more, another meta-GGA found no magnetic order in half, and typically differed by a factor of two in the rest."}, "notes": ["The remaining notes are on the crystal's structure and ground state.", "r²SCAN puts the magnetic metals Cr, Fe and Co too low in energy beside many of their compounds, so one that has been made can seem unstable, most of all where that element is among its competing phases.", "r²SCAN can give a metal moments that are too large, or that the real one lacks, and can choose the wrong order."], "values": {"log_moment_slope_with_log_volume": 1.45, "hydrostatic_bulk_modulus_GPa": 136}, "structure": {"cell": {"a": 4.032, "c": 9.833}, "sites": [["Y", "2a", 0, 0, 0], ["Co", "2c", 0, 0.5, 0.25], ["Pd", "2d", 0, 0.5, 0.75], ["Si", "4e", 0, 0, 0.3779]], "relaxed_in": "r²SCAN", "starting_structure": "a calculated one from the Open Quantum Materials Database"}, "ground_state": {"method": "r²SCAN", "program": "dft", "energy_above_hull_meV_per_atom": 25, "magnetic_order": "antiferromagnetic"}, "notes_on_the_results": {"notes": ["With 2% less and more volume (steps of 0.02 in ln V), and the shape and atoms relaxed, in the same magnetic order, the pressure changes by +2.85 and −2.61 GPa, which is a bulk modulus of 136 GPa. Each 1% of volume changes a by 0.36% and c by 0.27%.", "The integral of the spin density's size, which is 0.35 μB per atom, changes by −2.98% when squeezed and by +2.82% when stretched, so d ln m/d ln V is 1.45."]}, "run_times": {"this_property": ["r²SCAN relaxation in a fixed cell, 6 runs (10 atoms, 576 k-points, spin-polarised): from 27 s to 62 s (both of those: 3 steps) on 16 vCPUs, summing to 3.9 min."]}}